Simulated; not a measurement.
{"formula": "CoSb3", "space_group": "Im-3", "property": "relaxed structure and ground state", "method": {"name": "r²SCANh", "program": "dft", "in_general": "The crystal is relaxed with density functional theory in a plane-wave PAW code, using r²SCANh, a hybrid of r²SCAN with a tenth of exact exchange, with spin. DFT starts from a learned potential's guess (PET-MAD or PET-OMat) where that lies near the starting structure, and from the starting structure too where the guess goes far. A few collinear magnetic orders are tried wherever a moment survives, and the relaxation keeps the starting symmetry unless such an order lowers it. All this is at 0 K, for perfectly ordered crystals, without zero-point energy, spin–orbit coupling, a Hubbard U or long-range dispersion forces. Here r²SCAN relaxes each crystal first and searches its magnetic orders. r²SCANh then relaxes it again on a coarser k-mesh, and its energy is corrected to the usual mesh by the change that r²SCAN shows between the two. That leaves an error of about 2 meV per atom in an insulator, and up to 20 in a metal. Where both functionals give a crystal no moments and a gap of over 0.15 eV, and r²SCAN shows that the coarser mesh displaces its structure, that is corrected in the same way.", "caveats": ["The hcp Co that was compared keeps the crystal's symmetry. In our tests in HSE06, a state of its d orbitals with lower symmetry lay up to 0.11 eV per atom below that, though still above fcc Co.", "If this gap lies between the filled and the empty d levels of Co, a hybrid may overstate it, since in pyrite HSE06 sets such levels over 1 eV farther apart than GW does (Zhang and Jiang, 2021, Front. Chem. 9, 747972)."]}, "notes": ["The hcp Co that was compared keeps the crystal's symmetry. In our tests in HSE06, a state of its d orbitals with lower symmetry lay up to 0.11 eV per atom below that, though still above fcc Co."], "structure": {"cell": {"a": 9.023}, "sites": [["Co", "8c", 0.25, 0.25, 0.25], ["Sb", "24g", 0, 0.1581, 0.3347]], "relaxed_in": "r²SCANh", "starting_structure": "a measured one from the Crystallography Open Database", "before_relaxation": {"space_group": "Im-3", "cell": {"a": 9.035}, "sites": [["Co", "8c", 0.25, 0.25, 0.25], ["Sb", "24g", 0, 0.1602, 0.3351]]}}, "values": {"volume_Å3_per_atom": 22.96, "density_g_per_cm3": 7.67, "formation_energy_eV_per_atom": -0.114, "band_gap_eV": 0.84, "least_direct_gap_eV": 0.84, "magnetic_order": "none"}, "measured": ["Measured at an unlisted temperature: a = 9.035 Å (Acta Chemica Scandinavica A 28, 99, 1974; COD 9015513). The relaxed volume is 0.4% smaller. In the measured cell, the relaxed fractional coordinates put every atom within 0.02 Å of its measured place."], "notes_on_the_results": {"notes": ["Relaxed CoSb₃: space group Im-3, 16 atoms in the primitive cell, 22.96 Å³ per atom, 7.67 g/cm³", "Neighbours: Co has 6 Sb at 2.52 Å [octahedron, angles 86 to 94°]. Sb has 2 Co at 2.52 Å (127° apart) and 2 Sb at 2.85 and 2.98 Å.", "Formation energy: −0.114 eV per atom, from ferromagnetic fcc Co (space group Fm-3m; r²SCANh puts this form 136 meV per atom lower than hcp Co) and rhombohedral Sb (space group R-3m).", "Magnetism: no moments. No lower state with moments came from a search in r²SCAN, or from a start with high spins in r²SCANh.", "r²SCAN had relaxed the crystal to 23.21 Å³ per atom.", "Band gap (r²SCANh): 0.84 eV, direct, at Γ. If this gap lies between the filled and the empty d levels of Co, a hybrid may overstate it, since in pyrite HSE06 sets such levels over 1 eV farther apart than GW does (Zhang and Jiang, 2021, Front. Chem. 9, 747972). On this structure r²SCAN's gap is 0.43 eV, and direct."]}, "run_times": {"this_calculation": ["r²SCAN single point, 5 runs (16 atoms): from 12 s (3×3×3 k-mesh) to 40 s (128 k-points) on 4 vCPUs, summing to 2.3 min.", "r²SCAN relaxation (16 atoms, 4×4×4 k-mesh, 5 steps): 19 s on 16 vCPUs (Intel Xeon).", "r²SCANh single point, 4 runs (16 atoms): from 38 s (4×4×4 k-mesh) to 3.2 min (3×3×3 k-mesh, spin-polarised) on 16 vCPUs (AMD EPYC), summing to 6.2 min.", "r²SCANh relaxation (16 atoms, 3×3×3 k-mesh, 5 steps): 5.4 min on 16 vCPUs (AMD EPYC).", "r²SCAN single point with band energies (16 atoms, 4×4×4 k-mesh, bands at 38 k-points): 13 s on 16 vCPUs (AMD EPYC).", "r²SCAN single point with band energies (16 atoms, 4×4×4 k-mesh, bands at 16 k-points): 33 s on 4 vCPUs (AMD EPYC).", "r²SCANh single point with band energies (16 atoms, 4×4×4 k-mesh, bands at 3 k-points): 86 s on 16 vCPUs (AMD EPYC).", "Together these used 3.8 vCPU-hours."]}}